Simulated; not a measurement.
{"reaction": "SiH3(NHMe) → SiH4 + HN=CH2", "what": "β-Hydride elimination from NHMe in (methylamino)silane, in the gas", "ligands": {"NHMe": "methylamido"}, "about": "Each species is calculated as one uncharged molecule in vacuum, in its lowest form found, whatever its form in a real solid, liquid or vapour. Molecules are chosen to fill series, and some have never been made.", "series": ["β-Hydride elimination from NHMe in MH3(NHMe), in the gas", "β-Hydride elimination from X in SiH3X, in the gas", "β-Hydride elimination from NHMe in Si(NHMe)Z3, in the gas"], "method": {"program": "The DFT code, in Gaussian basis sets, with all electrons and scalar relativity (X2C).", "structures": "Shapes, conformers and spins were searched with the learned potential OrbMol-v2. The lowest few of each spin were then relaxed in PBE0-D3(BJ), which also gave the harmonic vibrations. That used x2c-TZVPPall on C and H, and the energies' basis on other atoms.", "energies": "Single points on those structures, each with a search for lower electronic states, in x2c-TZVPPall (quadruple zeta from K on) with added diffuse functions, and with no counterpoise correction. Open shells are unrestricted, and so is a singlet where that lowers it. Each species has the spin that is lowest in ωB97M-V, which is the main method. ωB97M(2) is a double hybrid.", "CCSD(T)": "On restricted Hartree–Fock orbitals, in x2c-TZVPPall, plus MP2's change on going to x2c-QZVPPall with added diffuse functions. Hf to Hg instead have cc-pwCVTZ-PP and cc-pwCVQZ-PP, with core potentials. The valence is correlated, with any shells just under it, and the rest is frozen. It isn't extrapolated to a complete basis.", "thermal_terms": "An ideal gas at 1 bar, of rigid rotors with PBE0-D3(BJ)'s unscaled harmonic vibrations. The entropy of modes under about 100 cm⁻¹ is damped by Grimme's formula. Only one conformer counts, so entropies and free energies of floppy molecules are rough. All the methods share these terms, and the spin–orbit shift.", "charges_and_bond_orders": "Intrinsic charges and spin populations come from the DFT code's own form of intrinsic atomic orbitals, and bond orders are Wiberg–Mayer indices in similar orbitals.", "spin_orbit_coupling": "Only degenerate radicals' first-order lowering is counted, from their PBE0 orbitals, or for a free atom from the DFT code's built-in PBE atom."}, "check_against_measurements": "This kind of step is unchecked, as the check had no such case. On 16 measured enthalpies of reductive elimination (of H2, CH4, SiH4 or a halogen, mostly from groups 13 and 14), ωB97M-V is off by a mean of 11 kJ/mol (3.7%), and passes the marks that were set beforehand.", "check_of_the_search": "Of 139 random reactions that were searched again, with 2.5 times the effort and other random starts, 0 of 263 species and 2 of 32 saddles came out over 4 kJ/mol lower. The largest fall in a barrier was 41 kJ/mol (13%). The reaction enthalpies moved by a mean of 0.1 kJ/mol (0.04%). That leaves out 1 whose repeat hadn't ended.", "products_less_reactants": {"enthalpy_at_298_K_kJ_per_mol": {"ωB97M-V": 149.8, "PBE0-D3(BJ)": 160.0, "r²SCAN-D4": 153.4, "ωB97M(2)": 148.7, "CCSD(T)": 143.7}, "agreement": "The 5 values agree on its sign. They span 16 kJ/mol, or 11% of ωB97M-V's.", "its_parts_kJ_per_mol": {"ωB97M-V electronic energy": 166.8, "spin–orbit shift": 0.0, "PBE0-D3(BJ) zero-point energy": -20.8, "heating to 298 K": 3.7}, "PBE0-D3(BJ)_entropy_at_298_K_J_per_mol_K": 126, "ωB97M-V_Gibbs_energy_at_1_bar_kJ_per_mol": {"298 K": 112, "500 K": 86, "700 K": 61}, "D3(BJ)_dispersion's_part_of_PBE0's_value_kJ_per_mol": 6.3}, "barrier": {"path": "One step, in the reactant's spin, in which a hydrogen moves from the ligand's β carbon to the centre, through a four-membered ring. No other mechanism was searched, and one may be faster.", "search": "It's the lowest found in 16 tries with the learned potential OrbMol-v2, refined in PBE0-D3(BJ). It was followed downhill to both sides in PBE0-D3(BJ) too.", "check_against_measurements": "This reaction counts as unchecked, as the check had too few cases like it. A check on 9 measured activation energies (of β-hydride elimination from alkyls of B, Al and Ga, and of the decay of SiH4, Si2H6 and GeH4) missed its marks, as only 5 gave a saddle in PBE0. With ωB97M-V added for such saddles, 9 of the same cases give one, and ωB97M-V is off by a mean of 10 kJ/mol (6.3%), and most on Si2H6, whose saddle lies under its products. Its changes between like molecules are 83% off, and too few are clear for a verdict.", "from_the_separate_reactants_to_the_saddle_without_tunnelling": {"enthalpy_at_298_K_kJ_per_mol": {"ωB97M-V": 337.7, "PBE0-D3(BJ)": 326.8, "r²SCAN-D4": 317.2, "ωB97M(2)": 344.6, "CCSD(T)": 342.0}, "agreement": "The 5 values agree on its sign. They span 27 kJ/mol, or 8% of ωB97M-V's.", "its_parts_kJ_per_mol": {"ωB97M-V electronic energy": 356.7, "spin–orbit shift": 0.0, "PBE0-D3(BJ) zero-point energy": -17.0, "heating to 298 K": -2.0}, "PBE0-D3(BJ)_entropy_at_298_K_J_per_mol_K": -17, "ωB97M-V_Gibbs_energy_at_1_bar_kJ_per_mol": {"298 K": 343, "500 K": 346, "700 K": 348}, "D3(BJ)_dispersion's_part_of_PBE0's_value_kJ_per_mol": -1.3}, "saddle_in_PBE0-D3(BJ)": {"imaginary_wavenumber_cm⁻¹": 917, "breaking": [{"bond": "C–H", "length_Å": 1.991, "order": 0.25}, {"bond": "Si–N", "length_Å": 1.824, "order": 0.63}], "forming": [{"bond": "Si–H", "length_Å": 1.763, "order": 0.44}], "moving_hydrogen's_intrinsic_charge_e": -0.27, "centre's_intrinsic_charge_e": 0.66, "atoms_Å": "Si 0.000 0.000 0.000; H 0.381 -0.192 -1.437; H -0.589 1.265 0.517; H 1.416 0.077 0.566; C -1.582 -1.889 0.767; N -0.504 -1.285 1.192; H -2.304 -2.293 1.478; H -1.670 -0.326 -0.463; H -1.670 -2.221 -0.253; H -0.291 -1.273 2.178"}}, "rates": {"method": "Transition-state theory for this one path, with no tunnelling or recrossing. It's capped where the step or its reverse would outrun the collisions of hard spheres 5 Å across. It's the forward rate alone, in the high-pressure limit, so a small molecule at a reactor's pressure can be far slower, and a surface far faster. The rates aren't checked against measurements, and an error of 10 kJ/mol changes one 8-fold at 300 °C. The methods share their entropies, whose error can be tenfold too, and isn't in the spread.", "200 °C": {"log10_of_the_rate_per_s": {"ωB97M-V": -25.1, "PBE0-D3(BJ)": -23.9, "r²SCAN-D4": -22.9, "ωB97M(2)": -25.9, "CCSD(T)": -25.6}, "spread_across_methods_in_powers_of_ten": 3.0, "in_ωB97M-V": {"set_by": "the saddle", "ΔH_kJ_per_mol": 337, "log10_of_the_prefactor_of_exp(−ΔH/RT)_per_s": 12.1}}, "300 °C": {"log10_of_the_rate_per_s": {"ωB97M-V": -18.5, "PBE0-D3(BJ)": -17.5, "r²SCAN-D4": -16.6, "ωB97M(2)": -19.1, "CCSD(T)": -18.9}, "spread_across_methods_in_powers_of_ten": 2.5, "in_ωB97M-V": {"set_by": "the saddle", "ΔH_kJ_per_mol": 337, "log10_of_the_prefactor_of_exp(−ΔH/RT)_per_s": 12.2}}, "400 °C": {"log10_of_the_rate_per_s": {"ωB97M-V": -13.9, "PBE0-D3(BJ)": -13.0, "r²SCAN-D4": -12.3, "ωB97M(2)": -14.4, "CCSD(T)": -14.2}, "spread_across_methods_in_powers_of_ten": 2.1, "in_ωB97M-V": {"set_by": "the saddle", "ΔH_kJ_per_mol": 338, "log10_of_the_prefactor_of_exp(−ΔH/RT)_per_s": 12.3}}}, "species": [{"species": "SiH3(NHMe)", "name": "(methylamino)silane", "formula": "CH7NSi", "spin": "singlet", "starts_relaxed": {"by the learned potential": 16, "by DFT, until clearly higher": 1}, "in_PBE0-D3(BJ)": {"bonds_to_the_centre": [{"ligand": "H", "count": 3, "distances_Å": {"Si–H": 1.487}, "bond_order": 0.93, "relaxed_force_constant_N_per_m": 278, "ligand's_intrinsic_charge_e": -0.14}, {"ligand": "NHMe", "count": 1, "distances_Å": {"Si–N": 1.716}, "bond_order": 0.91, "relaxed_force_constant_N_per_m": 408, "ligand's_intrinsic_charge_e": -0.35}], "angles_degrees": {"H–Si–H": [107, 108, 111], "H–Si–N": [107, 109, 115]}, "centre's_charge_e": {"intrinsic": 0.8, "Bader": 2.83}, "dipole_moment_D": 1.23, "highest_filled_level_eV": -6.81, "orbital_gap_eV": 6.56, "zero_point_energy_kJ_per_mol": 207.2, "entropy_at_298_K_J_per_mol_K": 306, "strongest_harmonic_infrared_bands_[cm⁻¹,km/mol]": [[960, 159], [984, 117], [2160, 174], [2209, 93], [2226, 119]], "atoms_Å": "Si 0.000 0.000 0.000; H 0.038 -0.127 -1.481; H -0.777 1.241 0.304; H 1.368 0.164 0.554; C -1.936 -1.980 0.255; N -0.651 -1.446 0.654; H -2.786 -1.525 0.780; H -2.084 -1.811 -0.814; H -1.977 -3.060 0.417; H -0.378 -1.703 1.588"}}, {"species": "SiH4", "name": "silane", "formula": "H4Si", "spin": "singlet", "starts_relaxed": {"by the learned potential": 16, "by DFT, until clearly higher": 3}, "in_PBE0-D3(BJ)": {"bonds_to_the_centre": [{"ligand": "H", "count": 4, "distances_Å": {"Si–H": 1.484}, "bond_order": 0.98, "relaxed_force_constant_N_per_m": 286, "ligand's_intrinsic_charge_e": -0.11}], "angles_degrees": {"H–Si–H": [109]}, "centre's_charge_e": {"intrinsic": 0.46, "Bader": 2.68}, "dipole_moment_D": 0.0, "highest_filled_level_eV": -9.85, "orbital_gap_eV": 9.75, "zero_point_energy_kJ_per_mol": 81.3, "entropy_at_298_K_J_per_mol_K": 205, "strongest_harmonic_infrared_bands_[cm⁻¹,km/mol]": [[904, 364], [2238, 315]], "atoms_Å": "Si 0.000 0.000 0.000; H -0.189 -1.051 -1.030; H -1.316 0.583 0.359; H 0.622 -0.597 1.207; H 0.883 1.065 -0.537"}}, {"species": "HN=CH2", "name": "methanimine", "formula": "CH3N", "smiles": "C=N", "spin": "singlet"}], "run_times": ["search over shapes, conformers and spins, with the learned potential OrbMol-v2, 3 runs (5 to 10 atoms): 9 to 21 s each on 4 vCPUs (AMD EPYC).", "PBE0-D3(BJ) relaxations and vibrations, in the DFT code, 3 runs (5 to 10 atoms): 13 to 46 s each on 4 vCPUs (AMD EPYC).", "single points in four functionals, with PBE0's charges and bond orders, in the DFT code, 4 runs (5 to 10 atoms): 12 to 52 s each on 4 vCPUs (AMD EPYC).", "CCSD(T) in a triple-zeta basis, and MP2 in a quadruple-zeta one, in the DFT code, 2 runs (10 atoms): 15 to 21 s each on 8 vCPUs (AMD EPYC).", "CCSD(T) in a triple-zeta basis, and MP2 in a quadruple-zeta one, in the DFT code, 2 runs (5 atoms): 3 to 10 s each on 4 vCPUs (AMD EPYC).", "search for the saddle point, with the learned potential OrbMol-v2 (10 atoms): 88 s on 4 vCPUs (AMD EPYC).", "PBE0-D3(BJ) saddle search and vibrations, in the DFT code (10 atoms): 117 s on 4 vCPUs (AMD EPYC)."]}